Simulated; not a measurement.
{"formula": "WNi14Al", "space_group": "P4/mmm", "property": "Bader charges", "method": {"name": "r²SCAN, with Bader's analysis of the density", "program": "our DFT code", "known_error": "In our tests on over 100 crystals, our DFT code's and VASP's mean charges of an element differed by 0.01 e in the median, and by about 0.3 e at most, in perchlorates, where our DFT code's match a calculation with all the electrons."}, "notes": ["Sites are numbered by element in the order of the structure's list, and are given only where an element's atoms differ by 0.05 e or more.", "A Bader charge is not an oxidation state: in a salt it's usually smaller, and in an alloy it also counts how the atoms share the space.", "Our own script averages the atoms' charges, and gives any maximum of the density on a bond between two like atoms of a non-metal or metalloid to those atoms.", "Electrons between the atoms, as in an electride, count as an atom's unless the density has a maximum there.", "The values leave out spin–orbit coupling.", "The remaining notes are on the crystal's structure and ground state.", "r²SCAN can give a metal moments that are too large, or that the real one lacks, and can choose the wrong order."], "values": {"mean_charges_e": {"W": 0.81, "Ni": -0.21, "Al": 2.1}, "charges_of_unlike_sites_e": {"Ni1": 0.08, "Ni2": -0.03, "Ni3": -0.02, "Ni4": -0.47, "Ni5": -0.25}, "mean_basin_volumes_Å3": {"W": 13.2, "Ni": 11.2, "Al": 4.8}}, "structure": {"cell": {"a": 4.986, "c": 7.02}, "sites": [["W", "1a", 0, 0, 0], ["Ni", "1b", 0, 0, 0.5], ["Ni", "1d", 0.5, 0.5, 0.5], ["Ni", "2e", 0, 0.5, 0.5], ["Ni", "2f", 0, 0.5, 0], ["Ni", "8r", 0.2506, 0.2506, 0.2543], ["Al", "1c", 0.5, 0.5, 0]], "relaxed_in": "r²SCAN", "starting_structure": "a calculated one from the Alexandria database"}, "ground_state": {"method": "r²SCAN", "program": "our DFT code", "energy_above_hull_meV_per_atom": 31, "magnetic_order": "ferromagnetic"}, "run_times": {"this_property": ["Our DFT code, r²SCAN single point with Bader charges (16 atoms, 1,176 k-points, spin-polarised): 87 s on 16 vCPUs (AMD EPYC)."]}}